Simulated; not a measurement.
{"step": "Al(CH3)F2* → Al(CH3)F* + F*", "face": "Al₃Ti(110)", "about": "Part of a network of reactions for the thermal atomic layer deposition of Al3Ti on itself. The slab was cut from the crystal at rev-vdW-DF2's lattice (a = 3.833, c = 8.610 Å), and is 8.1 Å thick, with its lowest 57% of atoms held and Al outermost. In rev-vdW-DF2 it had the lowest surface energy of 23 endings of 9 low-index faces that aren't polar, each in its smallest cell, at chemical potentials midway between those of the film's equilibria with its two neighbouring solids. In rev-vdW-DF2's tests of this slab with Cl, CO and an adatom, a finer k-mesh than the energies' moved an energy of adsorption by up to 0.03 eV (1.9%), a wider cell (where the site was the same) by 0.007 eV (0.5%), and more held layers by 0.07 eV (4.5%), where the percentages are of those energies' mean size.", "method": "Plane-wave PAW DFT in our DFT code. rev-vdW-DF2 made the structures and vibrations, from starts that learned potentials proposed, and r²SCAN+rVV10, optB88-vdW and RPBE are single points on those structures. optB88-vdW is close kin to rev-vdW-DF2, so their agreement shows little, and RPBE has no dispersion, so it binds large fragments too weakly. A star marks what is adsorbed. Each fragment is alone in its cell on a clean face, where a film that grows is crowded and rough. Energies are electronic, with no zero-point energy unless they say so. The slab is Al66Ti18, with its lowest 48 atoms held, in a cell of 1.40 nm² by 25 Å, with a dipole correction. Its k-mesh is 2×2 shifted for structures and 3×3 shifted for energies, which are extrapolated from a Gaussian smearing of 0.2 eV. Each energy had a search for lower electronic states. rev-vdW-DF2's also tested for a magnet, and the other methods have spin only where it found one. Wavenumbers are with the slab held still, so by the reduced mass the stretch of a bond to one of its atoms is too low, by up to about half where that atom is much the lighter. Reactants and products are each at their lowest found, and apart, from runs that aren't among those timed here. Free molecules and solids were relaxed in rev-vdW-DF2 too, in cells and meshes of their own, and each method has one cutoff for them and the slab. Atoms count as bonded within 1.22 times the sum of their covalent radii plus 0.1 Å, and hollows of different stacking aren't told apart.", "search": "The learned potential PET-MAD began 18 scans and 40 guesses with the bonds half made, and refined the lowest, which it also tried at 24 other places. Another learned potential climbed from 32 copies of the lowest tops. DFT tried 3 of the lowest paths, and a lower one may exist. Moves between sites and conformers are taken to be faster than the step. One calculator jumped between all these structures, which is the likely cause of any warning on its trajectory's energy.", "known_errors": ["Against 15 barriers of small molecules on Ru, Rh, Ir and NiAl, derived from measurements (three are those of functionals that match molecular beams, one of them RPBE), the mean absolute error was 0.41 eV (46% of the mean size) in rev-vdW-DF2, 0.50 (55%) in r²SCAN+rVV10, 0.35 (39%) in optB88-vdW and 0.16 (18%) in RPBE. On average rev-vdW-DF2 put the 7 from the gas 0.56 eV (77%) too low, the 5 splittings on the surface 0.29 eV (31%) too low and the 3 recombinations 0.28 eV (22%) too high. In rev-vdW-DF2, 29 differences between them of over 0.2 eV (0.87 on average) were 58% off, and 86% had the right sign. So rev-vdW-DF2 missed our pass mark (0.2 eV and 25%, with differences under 50% off and 85% right in sign). RPBE met it. Trends between faces are barely tested. No measured case had a halogen, a precursor or a large ligand, or was on Mo or a silicide.", "In all 26 whole reactions that were checked against tabulated enthalpies (of metal halides, carbonyls and RuO₄), all four methods put the way from the gaseous precursor to the film too far uphill, by a mean 1.6 to 1.9 eV a molecule (47% to 57% of the mean size). Their spread doesn't show this error, and how it's shared among the steps is unknown.", "A random 162 steps were searched again on PET-MAD alone, about three times as hard and from another seed. In rev-vdW-DF2 its top was over 0.1 eV lower (about 14% of a typical barrier) in 24, and that much higher in 11. Only 10 of the lower ones were converged saddles that lead to the products, and those were at most 0.5 eV lower.", "As a test of the program alone, VASP made r²SCAN+rVV10 single points on the same structures for 1099 steps of smaller fragments without spin. Its barriers differed from our DFT code's by a mean 0.004 eV (0.6% of their mean size), and by at most 0.03."], "outcome": "The top is a saddle that was converged on DFT's forces, with a negative curvature along its mode. DFT relaxations from its two sides gave the structures before and after it. Those could stop at 0.05 eV/Å, so either may be a shelf and no true minimum.", "top_above_the_reactants_eV": {"rev-vdW-DF2": 0.59, "r²SCAN+rVV10": 0.68, "optB88-vdW": 0.61, "RPBE": 0.54, "range": "0.14 eV, 23% of their mean size (0.09 eV without RPBE)"}, "top_above_the_free_molecule_eV": {"rev-vdW-DF2": -1.26, "r²SCAN+rVV10": -1.43, "optB88-vdW": -1.26, "RPBE": -0.66, "range": "0.77 eV, 67% of their mean size (0.17 eV without RPBE)", "signs": "agree"}, "reaction_energy_eV": {"rev-vdW-DF2": 0.47, "r²SCAN+rVV10": 0.51, "optB88-vdW": 0.49, "RPBE": 0.43, "range": "0.08 eV, 17% of their mean size (0.04 eV without RPBE)", "signs": "agree"}, "rates": {"about": "By transition-state theory, at kT/h over the highest in free energy of the top and the two sides, with no tunnelling, diffusion or count of equivalent paths. Where two fragments meet, a constant is per site, and is to be multiplied by both coverages. The adsorbate's atoms vibrate harmonically on a rigid slab, with imaginary modes and those under 50 cm⁻¹ raised to that, which understates the entropy of what is loosely bound.", "°C": [200, 300, 400], "forward": {"rev-vdW-DF2_zero_point_change_to_the_top_eV": -0.02, "rev-vdW-DF2_prefactor_over_the_top_at_300_°C_per_s": "8.8e+12", "log10_rate_constant_per_s": {"rev-vdW-DF2": [6.9, 7.9, 8.7], "r²SCAN+rVV10": [5.9, 7.2, 8.1], "optB88-vdW": [6.7, 7.8, 8.6], "RPBE": [7.4, 8.4, 9.1], "range": [1.5, 1.2, 1.0], "range_without_RPBE": [1.0, 0.7, 0.6]}}, "backward": {"rev-vdW-DF2_zero_point_change_to_the_top_eV": -0.01, "rev-vdW-DF2_prefactor_over_the_top_at_300_°C_per_s": "4.5e+12", "log10_rate_constant_per_s": {"rev-vdW-DF2": [11.4, 11.7, 11.8], "r²SCAN+rVV10": [11.0, 11.3, 11.5], "optB88-vdW": [11.5, 11.7, 11.9], "RPBE": [11.6, 11.8, 11.9], "range": [0.6, 0.5, 0.4], "range_without_RPBE": [0.5, 0.4, 0.4]}}, "from_the_gas": {"about": "Of an ideal gas that is trapped at every collision, and then either leaves or takes this step, on 15 sites a nm².", "collisions_per_site_and_s_at_10_Pa": [9000.0, 8200.0, 7600.0], "log10_chance_per_collision": {"rev-vdW-DF2": [0.0, 0.0, 0.0], "r²SCAN+rVV10": [0.0, 0.0, 0.0], "optB88-vdW": [0.0, 0.0, 0.0], "RPBE": [0.0, 0.0, -0.1], "range": [0.0, 0.0, 0.1], "range_without_RPBE": [0.0, 0.0, 0.0]}}}, "in_rev-vdW-DF2": {"apart": {"Al(CH3)F2*": "Al to 4 Al and 1 Ti; F to 1 Al (×2)", "Al(CH3)F*": "Al to 4 Al and 1 Ti; F to 1 Al", "F*": "F to 2 Al"}, "along_the_path": {"before": {"eV_against_the_top_on_the_structures_mesh": -0.59, "parting_Al1–F6_Å": 1.87, "bonded": "Al to 4 Al and 1 Ti; F to 1 Al (×2)"}, "top": {"eV_against_the_top_on_the_structures_mesh": 0.0, "parting_Al1–F6_Å": 3.15, "bonded": "Al to 4 Al and 1 Ti; F to 1 Al (×2)"}, "after": {"eV_against_the_top_on_the_structures_mesh": -0.12, "parting_Al1–F6_Å": 3.56, "bonded": "Al to 4 Al and 1 Ti; F to 2 Al; F to 1 Al"}}, "at_the_top": {"bonds_to_the_slab_Å": {"Al1–Ti(s)": [2.69], "Al1–Al(s)": [2.81, 2.83, 3.0, 3.08], "F6–Al(s)": [1.77], "F7–Al(s)": [1.88]}, "own_bonds_Å": {"Al1–C2": 1.96, "C2–H3": 1.1, "C2–H4": 1.1, "C2–H5": 1.1, "Al1–F7": 1.88}, "bader_charge_e": -1.43, "bader_charges_e": {"Al1": 1.19, "C2": -0.73, "H3": -0.01, "H4": 0.01, "H5": 0.01, "F6": -0.94, "F7": -0.97}, "work_function_eV": {"clean": 4.3, "with_it": 4.5}, "d_band_centre_of_the_bonded_atoms_when_clean_eV": 1.23, "largest_move_of_a_slab_atom_Å": 0.13, "wavenumbers_cm-1": "119i 52 77 96 105 115 146 189 203 330 425 461 624 625 658 1173 1394 1397 2927 3000 3008", "structure_Å": "Al1 0.00 0.00 1.41; C2 -0.74 0.54 3.15; H3 -1.81 0.80 3.07; H4 -0.65 -0.27 3.89; H5 -0.22 1.42 3.54; F6 2.29 2.15 1.59; F7 1.27 -1.32 1.84; Ti(s) 0.01 0.18 -1.27; Al(s) -1.37 -1.99 -0.07; Al(s) 1.38 2.31 0.09; Al(s) 1.47 -2.00 0.10; Al(s) -1.36 2.35 -0.04"}}, "notes": ["No barrier was sought between the gas and its adsorbed state."], "run_times": ["a search for a fragment's poses with the learned potential PET-MAD (91 atoms): 408 s on 16 vCPUs (AMD EPYC).", "a search for a step's saddles with the learned potential PET-MAD (91 atoms): 1,939 s on 16 vCPUs (Intel Xeon).", "rev-vdW-DF2 search for a saddle and its ends in our DFT code, with the learned potential PET-MAD choosing the steps (91 atoms): 570 s on 16 vCPUs (AMD EPYC).", "rev-vdW-DF2 relaxation of a slab in our DFT code (84 atoms): 22 s on 16 vCPUs (AMD EPYC).", "rev-vdW-DF2 single point on a slab in our DFT code, with a search for lower electronic states, 3 runs (84 to 91 atoms): 16 to 228 s each on 16 vCPUs (AMD EPYC).", "r²SCAN+rVV10 single point on a slab in our DFT code, with a search for lower electronic states, 2 runs (84 to 91 atoms): 87 to 523 s each on 16 vCPUs (AMD EPYC, Intel Xeon).", "optB88-vdW single point on a slab in our DFT code, with a search for lower electronic states, 2 runs (84 to 91 atoms): 23 to 49 s each on 16 vCPUs (AMD EPYC).", "RPBE single point on a slab in our DFT code, with a search for lower electronic states, 2 runs (84 to 91 atoms): 21 to 37 s each on 16 vCPUs (AMD EPYC).", "searches for saddles and their ends with a learned potential, and not DFT (91 atoms): 31 s on one shared H100.", "rev-vdW-DF2 force constants of an adsorbate by finite differences in our DFT code, 2 runs (91 atoms): 252 to 423 s each on 16 vCPUs (AMD EPYC, Intel Xeon)."]}